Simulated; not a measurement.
{"formula": "SrCd2As2", "space_group": "P-3m1", "property": "orbital make-up of the electronic states", "method": {"name": "r²SCAN+rVV10, with Löwdin's projections of the states", "program": "our DFT code", "known_error": "In our tests on 61 crystals, our DFT code and VASP agreed within 0.05 eV on a centre and 1 point on a share nine times in ten, but another choice of orbitals often changes a share by 10 to 60% of itself, and typically moves a centre by 0.1 eV, or by 0.3 for an early metal's d and 0.7 for a metal's p."}, "notes": ["Our DFT code projects the states on free atoms' orbitals, made orthogonal by Löwdin's method, and our own script averages over energy, so counts and shares are approximate.", "A shell's centre is the mean energy of the middle 80% of its filled states, over all its element's atoms, and its marks are the means around their 10% and 90% points. Its count includes its share of the bonds, so a formally empty shell has one too.", "In our tests against measurement (in arXiv:1505.05245 and arXiv:2007.11150), r²SCAN put the d states of Zn and Cd 1.6 to 3.2 eV too high.", "Energies are from the valence-band top, and states are counted down to −17 eV. A shell may have gaps between its marks, so its centre is a mean and needn't be a level. Weight in a distant band can pull a mark far out, and the centre too.", "The shares of the highest filled and the lowest empty state are means over any states that are degenerate with them. Those within 0.3 eV can differ, since a flatter band nearby can outweigh that state.", "The empty d shell of Sr is projected on for the shares, and not for the counts.", "The d shell of Sr is wide enough to take in part of the neighbours' states, so its weight in the filled states can be too high."], "caution": "Some of these results are doubtful; see the notes after them.", "values": {"filled_shells": {"Cd 4d": {"electrons_per_atom": 10.0, "centre_eV": -8.89, "lower_mark_eV": -9.3, "upper_mark_eV": -8.4}, "As 4s": {"electrons_per_atom": 1.8, "centre_eV": -10.64, "lower_mark_eV": -11.3, "upper_mark_eV": -6.8}, "As 4p": {"electrons_per_atom": 4.8, "centre_eV": -2.32, "lower_mark_eV": -4.7, "upper_mark_eV": -0.9}}, "shares_within_0.3_eV_of_the_valence_band_top_percent": {"As 4p": 90, "Cd 4d": 4, "Sr 4d": 3, "the rest": 3}, "shares_within_0.3_eV_of_the_conduction_band_bottom_percent": {"As 4s": 22, "As 4p": 6, "Sr 4d": 4, "the rest": 67}, "shares_of_the_highest_filled_state_percent": {"As 4p": 94, "Cd 4d": 4, "the rest": 2}, "shares_of_the_lowest_empty_state_percent": {"As 4s": 38, "As 4p": 5, "Sr 4d": 2, "the rest": 54}}, "structure": {"cell": {"a": 4.454, "c": 7.401}, "sites": [["Sr", "1a", 0, 0, 0], ["Cd", "2d", "1/3", "2/3", 0.3682], ["As", "2d", "1/3", "2/3", 0.7499]], "relaxed_in": "r²SCAN+rVV10", "starting_structure": "a calculated one from the Materials Project"}, "ground_state": {"method": "r²SCAN+rVV10", "program": "our DFT code", "energy_above_hull_meV_per_atom": 0, "magnetic_order": "none"}, "notes_on_the_results": {"notes": ["The rest of the states lies in shells that aren't named, such as most elements' outer s, or in no orbital, as between the atoms. At the conduction-band bottom it is so large that the named shells are a poor description. Most metals' empty p shells aren't projected on, so their neighbours' counts and shares take in part of that weight.", "The remaining notes are on the crystal's structure and ground state.", "At its size, the gap in r²SCAN+rVV10 is typically 20 to 40% too narrow, by our tests, and can be under half the real one."]}, "run_times": {"this_property": ["Our DFT code, r²SCAN+rVV10 single point with density of states, 2 runs (5 atoms, 256 k-points, 1,568-point k-mesh for the density of states): 7 to 8 s each on 16 vCPUs (AMD EPYC).", "Of these, the runs added for the analysis of the shells (methods run: r²SCAN+rVV10) used 1.9 vCPU-minutes.", "Of these, the runs added for the analysis of the band edges (methods run: r²SCAN+rVV10) used 2.1 vCPU-minutes.", "A calculation may also rest on runs that weren't added for it."]}}